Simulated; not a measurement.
{"formula": "Ti2PdAuAl2", "space_group": "P-6m2", "property": "electric field gradients and quadrupole couplings", "method": {"name": "r²SCAN", "program": "our DFT code", "known_error": "These runs use our DFT code's usual PAW data, as the ground state did."}, "notes": ["The gradients are for atoms at rest. Vzz is the tensor's principal value of largest size. A coupling is the size of eQVzz/h, for the isotope's tabulated quadrupole moment Q (Stone, IAEA, INDC(NDS)-0833, 2021). A site's number counts its element's sites in the structure's order.", "Spin–orbit coupling is left out, which can move the gradients at and beside Au. In our tests it moved some heavy elements' by next to nothing, and Bi's in Bi₂Se₃ by over half.", "At Ti, Pd, Al1 and Al2, a coarser mesh of k-points may change the gradient by up to a quarter, or by 0.04 × 10²¹ V/m² where it is small.", "The gradients are those of the magnetic state, whose order, uneven filling of the orbitals or slight distortion can give a site a gradient or an asymmetry that the structure's symmetry forbids. Where it makes a site's atoms differ, the largest is given. An NQR line leaves out the hyperfine field of that order, which would split it.", "The remaining notes are on the crystal's structure and ground state.", "r²SCAN can give a metal moments that are too large, or that the real one lacks, and can choose the wrong order."], "values": {"sites": {"Ti": {"Vzz_1e21_V_per_m2": -6.01, "asymmetry": 0.0, "isotope": "49Ti", "quadrupole_coupling_size_MHz": 35.9, "highest_NQR_line_MHz": 7.69}, "Pd": {"Vzz_1e21_V_per_m2": 5.48, "asymmetry": 0.0, "isotope": "105Pd", "quadrupole_coupling_size_MHz": 87.4, "highest_NQR_line_MHz": 26.2}, "Au": {"Vzz_1e21_V_per_m2": 20.4, "asymmetry": 0.0, "Vzz_axis": "along c", "isotope": "197Au", "quadrupole_coupling_size_MHz": 270, "highest_NQR_line_MHz": 135}, "Al1": {"Vzz_1e21_V_per_m2": 2.8, "asymmetry": 0.0, "isotope": "27Al", "quadrupole_coupling_size_MHz": 9.94, "highest_NQR_line_MHz": 2.98}, "Al2": {"Vzz_1e21_V_per_m2": 3.99, "asymmetry": 0.0, "isotope": "27Al", "quadrupole_coupling_size_MHz": 14.2, "highest_NQR_line_MHz": 4.25}}}, "structure": {"cell": {"a": 4.403, "c": 5.695}, "sites": [["Ti", "2g", 0, 0, 0.2413], ["Pd", "1c", "1/3", "2/3", 0], ["Au", "1f", "2/3", "1/3", 0.5], ["Al", "1d", "1/3", "2/3", 0.5], ["Al", "1e", "2/3", "1/3", 0]], "relaxed_in": "r²SCAN", "starting_structure": "a calculated one from the Open Quantum Materials Database"}, "ground_state": {"method": "r²SCAN", "program": "our DFT code", "energy_above_hull_meV_per_atom": 33, "magnetic_order": "ferromagnetic"}, "notes_on_the_results": {"notes": ["By Löwdin's projections in our DFT code, Au's d orbitals hold 9.52 electrons, and dxy + dx²−y² − (dxz + dyz)/2 − dz² is −0.04, with z along the axis of Vzz. These counts move charge from anions to cations, so they compare only between sites with like neighbours, and to about 0.03 electron. A positive imbalance makes Vzz more positive, but uneven p orbitals, which aren't counted, often outweigh it.", "The gradient at Pd is what is left of large parts that cancel. In our repeats of gradients over 0.3 × 10²¹ V/m² that passed our other checks, our DFT code's and VASP's sizes differed by over a quarter at 3 of 36 sites of Pd.", "The gradient at Au is less sure than the known error says. Those of linear gold(I) were 11 to 38% too small, and those of square-planar gold(III) up to 1.9 mm/s off, most of all where the measured one is near zero."]}, "run_times": {"this_property": ["Our DFT code, r²SCAN single point with electric field gradients (6 atoms, 5,415 k-points, spin-polarised): 4.0 min on 4 vCPUs (Intel Xeon).", "Our DFT code, r²SCAN single point with electric field gradients on a coarser k-mesh as a check (6 atoms, 2,475 k-points, spin-polarised): 2.3 min on 4 vCPUs (Intel Xeon).", "Our DFT code, r²SCAN single point (6 atoms, 12×12×12 k-mesh, spin-polarised): 69 s on 4 vCPUs (AMD EPYC).", "Together these used 30 vCPU-minutes."]}}